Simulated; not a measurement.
{"property": "hyperfine couplings of a paramagnetic defect, as ESR and ENDOR would see them", "host": "germanium", "formula": "Ge", "defect": "Mo on a site of Ge", "symbol": "Mo_Ge", "charge": -1, "spin_S": "1/2", "method": "HSE06 in the plane-wave PAW program VASP 6.6.1 (a patched build), in a supercell at a fixed spin. The starting structure and the spin came from an earlier search over sites, shapes and spins, in r²SCAN and HSE06 in our DFT code.", "no_result": "Its calculation didn't finish. So it has no couplings here, which says nothing of the real defect's.", "run_times": ["an HSE06 relaxation and hyperfine couplings in VASP, with no result as it passed its time limit: 60,004 s on 32 vCPUs (AMD EPYC).", "a rough start in PBEsol or PBEsol+U and an HSE06 relaxation of the other state, in VASP (216 atoms): 28,186 s on 32 vCPUs (AMD EPYC)."]}